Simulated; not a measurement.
{"formula": "Rb2Na2PaSe4", "space_group": "C2/m", "property": "electric field gradients and quadrupole couplings", "method": {"name": "r²SCAN+rVV10", "program": "dft", "known_error": "In our tests on 74 crystals, none a known magnet or with a U, 83 quadrupole couplings lay typically 10% from the measured ones, but small ones can be far off, and in four salts with nearly degenerate d orbitals Fe's Mössbauer splittings were mostly 1.6 to 3 times too large."}, "notes": ["The gradients are for atoms at rest. Vzz is the tensor's principal value of largest size. A coupling is the size of eQVzz/h, for the isotope's tabulated quadrupole moment Q (Stone, IAEA, INDC(NDS)-0833, 2021). A site's number counts its element's sites in the structure's order.", "Spin–orbit coupling is left out, which can move the gradients at and beside Pa. In our tests it moved some heavy elements' by next to nothing, and Bi's in Bi₂Se₃ by over half.", "The gradients are those of the magnetic state, whose order, uneven filling of the orbitals or slight distortion can give a site a gradient or an asymmetry that the structure's symmetry forbids. Where it makes a site's atoms differ, the largest is given. An NQR line leaves out the hyperfine field of that order, which would split it.", "The remaining notes are on the crystal's structure and ground state.", "Few compounds of Pa have been made, so a missing competing phase is likelier than usual.", "A partly filled 5f shell has several states in r²SCAN, and a calculation can end in one that is up to 0.1 eV per atom above the lowest, with another gap and another ranking of the magnetic orders.", "r²SCAN puts the filled 5f levels of protactinium too high and the empty ones too low, so the real gap may be much wider than r²SCAN's.", "With spin–orbit coupling a gap in r²SCAN+rVV10 is usually too narrow, so it needn't be nearer the real one than the gap without.", "r²SCAN+rVV10 can choose the wrong magnetic order, or give one to a crystal that really has none."], "caution": "Some of these results are doubtful; see the notes after them.", "values": {"sites": {"Rb": {"Vzz_1e21_V_per_m2": -1.31, "asymmetry": 0.37, "isotope": "87Rb", "quadrupole_coupling_size_MHz": 4.23, "highest_NQR_line_MHz": 2.16}, "Na": {"Vzz_1e21_V_per_m2": 0.24, "asymmetry": 0.01, "Vzz_axis": "at 44° to its shortest bond (to Se)", "isotope": "23Na", "quadrupole_coupling_size_MHz": 0.607, "highest_NQR_line_MHz": 0.304}, "Pa": {"Vzz_1e21_V_per_m2": null}, "Se1": {"Vzz_1e21_V_per_m2": -4.63, "asymmetry": 0.25}, "Se2": {"Vzz_1e21_V_per_m2": -3.64, "asymmetry": 0.95}}}, "structure": {"cell": {"a": 16.365, "b": 4.428, "c": 8.103, "beta": 111.42}, "sites": [["Rb", "4i", 0.1375, 0, 0.5587], ["Na", "4i", 0.3194, 0, 0.0246], ["Pa", "2a", 0, 0, 0], ["Se", "4i", 0.1882, 0, 0.1829], ["Se", "4i", 0.4946, 0, 0.2345]], "relaxed_in": "r²SCAN+rVV10", "starting_structure": "a calculated one from the Alexandria database"}, "ground_state": {"method": "r²SCAN+rVV10", "program": "dft", "energy_above_hull_meV_per_atom": 46, "magnetic_order": "antiferromagnetic"}, "notes_on_the_results": {"notes": ["In 10²¹ V/m², Vzz comes out as +16.2 (asymmetry 0.44) at Pa. That isn't given as a value, since the f shell may be partly filled, and this calculation can't be relied on for which of its orbitals are filled.", "Where the asymmetry is near 1, Vzz's sign and axis say little.", "The remaining notes are on the crystal's structure and ground state.", "The ground state's moments on protactinium are the spins alone, without the orbital moments that spin–orbit coupling brings. The real moments on protactinium, and their order, may be quite different, or they may vanish."]}, "run_times": {"this_property": ["r²SCAN+rVV10 single point with electric field gradients (18 atoms, 98 k-points, spin-polarised): 2.6 min on 16 vCPUs (Intel Xeon)."]}}